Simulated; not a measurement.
{"formula": "MgCuAs", "space_group": "P4/nmm", "property": "point defect", "of": {"defect": "Dy on Cu's site"}, "method": {"name": "HSE06 supercell at one k-point, with the atoms held where r²SCAN left them after a search in PBEsol, and corrected for its size, with the 4f electrons of Dy held in the core, as many as Dy³⁺ has", "program": "VASP 6.6.1, with our DFT code for the band gap and the permittivities, our DFT code for the step to the valence-band top, and pydefect 0.10.1 for the correction", "known_error": "This sort of defect wasn't checked systematically, but donors' levels deeper than 0.1 eV were 0.3 eV from measured ones on average, and anion vacancies' 0.5 eV; any level at which the 4f shell of Dy gains or loses an electron is missing, and so is any charge that needs one. Any check of this hybrid's levels against measurement, here or in the notes, used r²SCAN's step from the supercell's highest filled level to the valence-band top. None was repeated with the hybrid's own step, which is used here. That step is calculated in our DFT code, and is taken to be the same in VASP."}, "notes": ["Only the nearest neighbours are listed, so longer bonds may be left out.", "The remaining notes are on the crystal's structure and ground state.", "A real form can lie above another if it is made at high pressure or temperature. DFT can also misrank two forms, as r²SCAN puts rutile above anatase, and hcp Co above bcc."], "caution": "Some of these results are doubtful; see the notes after them.", "structure": {"origin_choice": 2, "cell": {"a": 3.961, "c": 6.266}, "sites": [["Mg", "2c", 0.25, 0.25, 0.3209], ["Cu", "2a", 0.75, 0.25, 0], ["As", "2c", 0.25, 0.25, 0.7466]], "relaxed_in": "r²SCAN", "starting_structure": "a calculated one from the Materials Project"}, "values": {"host_band_gap_eV": 0.23, "stable_charges": [2, 1, 0], "further_charges_may_be_stable": true, "transition_levels": [{"charges": "+2/+1", "above_valence_band_eV": null, "below_conduction_band_eV": null}, {"charges": "+1/0", "above_valence_band_eV": null, "below_conduction_band_eV": null}]}, "ground_state": {"method": "r²SCAN", "program": "our DFT code", "energy_above_hull_meV_per_atom": 22, "magnetic_order": "none"}, "notes_on_the_results": {"notes": ["Charges from +2 to 0 were calculated, in a supercell of 48 atoms whose images lie 10.1 Å apart. There, at one mean-value k-point, away from Γ, VASP relaxed ten defect structures with PBEsol, and then, with r²SCAN, the best at each charge that the defect held. A relaxation stops, often at its first step in the second functional, once it is predicted to gain under 4 meV more in the first or 8 meV in the second, and that gain is counted. One that runs out of steps may have up to 50 meV left. The size correction (after Kumagai and Oba) uses a static permittivity of 22 to 26 by axis, from our DFT code's perturbation theory with r²SCAN. That functional gives this crystal a direct gap of only 0.12 eV, so the permittivity is a rough one, from a coarse k-mesh that avoids the points of high symmetry.", "VASP then ran HSE06 on two of the defect's structures and on the perfect cell, with the atoms held. Those are the states that were stable in r²SCAN or might become so, and the hybrid hasn't tested any other charge. The valence-band top is the perfect cell's highest level, moved by HSE06's own step from its k-point to the true top, and the gap of 0.2 eV is HSE06's by our DFT code. The step from the perfect cell's highest filled level to the valence-band top is 0.82 eV, by two HSE06 runs in our DFT code on r²SCAN's structures: the perfect supercell at its one k-point, and the crystal's own cell on a k-mesh. Having only one k-point shifts that level, usually downwards through the exact exchange, and counting the step from it cancels that error.", "A carrier is widely spread in the hybrid. In so small a cell its exchange with itself and the size correction then make its level too deep, so that isn't settled.", "As the Fermi level rises through the gap, the defect's charge goes from +2 to +1, then 0. (+2/+1) isn't settled, and came out 0.02 eV above the valence-band top and 0.21 eV below the conduction-band bottom. (+1/0) isn't settled: at a charge of 0, a further electron may well be held like the one before it, but this method can't show by how much. It isn't known whether the defect can turn negative.", "Counting from the valence-band top, the study from r²SCAN's energies, in the same gap, has (+2/+1) shallow, about 0.046 eV from the conduction-band bottom by a hydrogen-like model; (+1/0) shallow, about 0.011 eV from the conduction-band bottom by a hydrogen-like model.", "At a charge of +2, it has 4 As at 2.66 Å, 4 Cu at 2.91 Å and 4 Mg at 3.11 Å, where Cu had 4 As at 2.54 Å, 4 Cu at 2.80 Å and 4 Mg at 2.82 Å. At a charge of +1, with one unpaired electron, it has 4 As at 2.67 Å, 4 Cu at 2.89 Å and 4 Mg at 3.06 to 3.09 Å, where Cu had 4 As at 2.54 Å, 4 Cu at 2.80 Å and 4 Mg at 2.82 Å.", "At a charge of +1 a carrier has a wide orbital, which in so small a cell gains up to 0.17 eV too much by exchange with itself, so it may be bound that much less.", "The 4f electrons of Dy are held in the core, so any band edge, level or trapping that they would bring is left out. That near the valence-band top, and at so high a charge, (+2/+1) may not lie in the gap at all, given the error of the correction for the cell's size.", "The remaining notes are on the crystal's structure and ground state.", "Another structure of this formula, in space group Pnma, lies 7 meV per atom below the crystal.", "In r²SCAN, a gap as narrow as this crystal's is often half the real one, or less."]}, "run_times": {"this_property": ["Our DFT code, r²SCAN single point (6 atoms, 96 k-points): 6 s on 4 vCPUs (AMD EPYC).", "Our DFT code, HSE06 single point with band energies, 2 runs (6 atoms, 245 k-points, bands at 5 k-points): 74 s to 1.7 min each on 16 vCPUs (AMD EPYC).", "Our DFT code, r²SCAN single point with band energies (6 atoms, 216 k-points, bands at 4 k-points): 7 s on 4 vCPUs (AMD EPYC).", "Our DFT code, r²SCAN DFPT permittivity and Born charges with their ground state (6 atoms, 108 k-points): 3.4 min on 4 vCPUs (AMD EPYC).", "Our DFT code, r²SCAN DFPT Γ-point phonons with their ground state (6 atoms, 108 k-points): 4.2 min on 4 vCPUs (AMD EPYC).", "pydefect, finite-size charge corrections, 8 runs: 2 to 3 s each on 4 vCPUs (AMD EPYC), summing to 20 s.", "Our DFT code, HSE06 single point of the perfect supercell for the step to the valence-band top (48 atoms, 1 k-point): 12 s on 16 vCPUs (Intel Xeon).", "Our DFT code, HSE06 single point with band edges for the step to the valence-band top (6 atoms, 196 k-points): 8 s on 16 vCPUs (Intel Xeon).", "Its runs, timed or not, include those on the perfect crystal, and the semilocal search for the defect's structures."]}}